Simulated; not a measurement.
{"formula": "Rb4CaZn3F12", "space_group": "Im-3m", "property": "band gap", "method": {"name": "HSE06, without phonons or spin–orbit coupling, but for the values that name the coupling", "program": "dft"}, "notes": ["Whether the gap is direct is left open, since the calculated cell is nearly 4 copies of a smaller one, whose bands it folds together."], "structure": {"cell": {"a": 8.38}, "sites": [["Rb", "8c", 0.25, 0.25, 0.25], ["Ca", "2a", 0, 0, 0], ["Zn", "6b", 0, 0.5, 0.5], ["F", "12d", 0.25, 0, 0.5], ["F", "12e", 0.2635, 0, 0]], "relaxed_in": "r²SCAN", "starting_structure": "a calculated one from the Alexandria database"}, "values": {"band_gap_eV": 6.96, "gap_type": null, "least_direct_gap_eV": null, "band_gap_with_spin_orbit_eV": 6.96}, "ground_state": {"method": "r²SCAN", "program": "dft", "energy_above_hull_meV_per_atom": 4, "band_gap_eV": 5.33, "magnetic_order": "none"}, "notes_on_the_results": {"notes": ["Spin–orbit coupling doesn't change the gap in r²SCAN on this structure, and so is taken not to change HSE06's."], "on_the_method": {"known_error": "In our tests on 19 halides to which it gave over 6 eV, HSE06 was 2 eV narrower than the measured gap on average."}}, "run_times": {"this_property": ["HSE06 single point with band energies (20 atoms, 3×3×3 k-mesh, bands at 2 k-points): 16 s on 16 vCPUs (Intel Xeon).", "r²SCAN+SOC single point with band energies (20 atoms, 32 k-points, with a search for the band edges over many further k-points): 8 s on 16 vCPUs (AMD EPYC).", "Together these used 6.4 vCPU-minutes.", "Of these, the runs added for a study of the band edges with spin–orbit coupling (methods run: r²SCAN+SOC) used 2.1 vCPU-minutes.", "A calculation may also rest on runs that weren't added for it."]}}